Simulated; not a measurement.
{"formula": "NbPd3", "space_group": "I4/mmm", "property": "plasma frequency and Fermi velocity", "method": {"name": "r²SCAN", "program": "The DFT code and BoltzTraP2 26.3.1", "known_error": "In our tests on 28 metals, its plasma frequencies missed the measured ones by 13% in the median and were mostly too high, most of all in the magnets Fe and FeSn, at 1.7 and 2.6 times the measured."}, "notes": ["BoltzTraP2 interpolated the bands from 301 irreducible k-points. The sums over the Fermi surface are at 300 K, without spin–orbit coupling. The plasma frequency is Drude's, unscreened. All electrons are taken to have one mean free path λ, which isn't calculated. Correlations that make electrons heavier are left out."], "structure": {"cell": {"a": 3.901, "c": 8.027}, "sites": [["Nb", "2a", 0, 0, 0], ["Pd", "2b", 0, 0, 0.5], ["Pd", "4d", 0, 0.5, 0.25]], "relaxed_in": "r²SCAN", "starting_structure": "a measured one from the Crystallography Open Database"}, "values": {"plasma_frequency_eV": 4.53, "rms_fermi_velocity_1e5_m_per_s": 5.12, "resistivity_times_mean_free_path_1e-16_ohm_m2": 13.4, "lowest_plasma_frequency_eV": 3.61, "highest_plasma_frequency_eV": 4.93, "resistivity_times_mean_free_path_along_best_axis_1e-16_ohm_m2": 11.5, "resistivity_times_mean_free_path_along_worst_axis_1e-16_ohm_m2": 19.6}, "ground_state": {"method": "r²SCAN", "program": "dft", "energy_above_hull_meV_per_atom": 0, "magnetic_order": "none"}, "notes_on_the_results": {"notes": ["The plasma frequency is 4.93 eV in the ab plane and 3.61 along c, with a root mean square of 4.53.", "The resistivity times λ is 11.5 × 10⁻¹⁶ Ω m² in the ab plane and 19.6 along c, with a harmonic mean of 13.4."]}, "run_times": {"this_property": ["r²SCAN single point with band energies, 3 runs (4 atoms, 800 k-points): from 14 s (bands at 114 k-points) to 23 s (bands at 320 k-points) on 4 vCPUs (Intel Xeon), summing to 55 s.", "BoltzTraP2, band interpolation and Boltzmann transport, 2 runs (4 atoms, 4 bands): 10 s (301 irreducible k-points) and 11 s (114 irreducible k-points) on 4 vCPUs (AMD EPYC).", "Together these used 5.1 vCPU-minutes."]}}